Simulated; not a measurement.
{"formula": "Ag2MgGeS4", "space_group": "I-4", "property": "point defect", "of": {"defect": "Mg on Ag's site", "site": ["Ag", "2a", 0, 0, 0]}, "method": {"name": "HSE06 supercell at one k-point, with the atoms held where r²SCAN left them after a search in PBEsol, and corrected for its size", "program": "VASP 6.6.1, with our DFT code for the band gap and the permittivities, and pydefect 0.10.1 for the correction", "known_error": "This sort of defect wasn't checked systematically, but donors' levels deeper than 0.1 eV were 0.3 eV from measured ones on average, and anion vacancies' 0.5 eV."}, "notes": ["Only the nearest neighbours are listed, so longer bonds may be left out.", "The remaining notes are on the crystal's structure and ground state.", "r²SCAN puts Cu's and Ag's filled d levels too high, so such a compound's gap is typically 0.6 to 1.1 eV too narrow, and can close."], "caution": "Some of these results are doubtful; see the notes after them.", "values": {"host_band_gap_eV": 2.43, "stable_charges": [1, 0], "further_charges_may_be_stable": true, "transition_levels": [{"charges": "+1/0", "above_valence_band_eV": null, "below_conduction_band_eV": null}]}, "structure": {"cell": {"a": 5.754, "c": 10.812}, "sites": [["Ag", "2a", 0, 0, 0], ["Ag", "2c", 0, 0.5, 0.25], ["Mg", "2b", 0, 0, 0.5], ["Ge", "2d", 0, 0.5, 0.75], ["S", "8g", 0.217, 0.2689, 0.6314]], "relaxed_in": "r²SCAN", "starting_structure": "a calculated one, made by putting other elements into a structure from the Materials Project or the Crystallography Open Database and relaxing it with the learned potential PET-OMat"}, "ground_state": {"method": "r²SCAN", "program": "our DFT code", "energy_above_hull_meV_per_atom": 3, "magnetic_order": "none"}, "notes_on_the_results": {"notes": ["Charges from +1 to −3 were calculated, in a supercell of 48 atoms whose images lie 10.6 Å apart. There, at one mean-value k-point, away from Γ, VASP relaxed 21 defect structures with PBEsol, and then, with r²SCAN, the best at each charge that the defect held. A relaxation stops, often at its first step in the second functional, once it is predicted to gain under 4 meV more in the first or 8 meV in the second, and that gain is counted. One that runs out of steps may have up to 50 meV left. The size correction (after Kumagai and Oba) uses a static permittivity of 7.9 to 8.3 by axis. Of two sites it is on the one that is lowest at a charge of +1, by 0.12 eV in PBEsol. Its other charges were started only there, and on another site its levels may differ.", "VASP then ran HSE06 on four of the defect's structures and on the perfect cell, with the atoms held. Those are the states that were stable in r²SCAN or might become so, and the hybrid hasn't tested any other charge. The valence-band top is the perfect cell's highest level, moved by r²SCAN's step from its k-point to the true top, and the gap of 2.4 eV is HSE06's by our DFT code.", "As the Fermi level rises through the gap, the defect's charge goes from +1 to 0. (+1/0) isn't settled: at a charge of 0, the study in r²SCAN, with self-interaction taken out, traps its electron, and the hybrid binds it less than that study does, and by under 0.6 eV if at all, on a structure from that study. It isn't known whether the defect can turn negative.", "Counting from the valence-band top, the study from r²SCAN's energies, in the same gap, has (+1/0) at 2.11 eV. That study's energy at a charge of 0 isn't plain r²SCAN's, whose self-interaction tends to spread a carrier. The trapped electron's energy is taken from its orbital, as calculated in the same structure without that carrier. Not all of that study's levels are settled.", "At a charge of +1, it has 4 S at 2.45 Å, where Ag had 4 S at 2.54 Å.", "With self-interaction taken out, the study in r²SCAN traps an electron 0.32 eV from the conduction-band bottom, at a charge of 0. Methods can differ by half an eV or more on such a carrier, even on one structure.", "At a charge of −3 at least one starting structure didn't settle, or rearranged the whole cell, and is left out.", "These further numbers aren't settled. A state at a charge of 0 isn't counted, since a carrier is bound less than in r²SCAN with its self-interaction taken out. If it is counted, then by HSE06's own states, at +1, 0 and −1, (+1/0) lies 0.06 eV inside the conduction band.", "No starting structure put a second electron into the first one's distortion, so a state with two may lie lower than any here, which would deepen its level or add one.", "HSE06 often makes so wide a gap too narrow, by a few tenths of an eV or, in the widest, by over 2 eV, so levels may lie further from one edge or both than is given, and one just inside the true gap may be missed."]}, "run_times": {"this_property": ["Our DFT code, r²SCAN single point (8 atoms, 4×4×4 k-mesh): 7 s on 4 vCPUs (AMD EPYC).", "Our DFT code, HSE06 single point with band energies (8 atoms, 4×4×4 k-mesh, bands at 1 k-point): 36 s on 16 vCPUs (AMD EPYC).", "Our DFT code, r²SCAN single point with band energies (8 atoms, 5×5×5 k-mesh, bands at 4 k-points): 7 s on 4 vCPUs (AMD EPYC).", "Our DFT code, r²SCAN DFPT Γ-point phonons, permittivity and Born charges with their ground state (8 atoms, 75 k-points, further k-points of its own for the field's response): 33 s on 16 vCPUs (AMD EPYC).", "pydefect, finite-size charge corrections, 30 runs: 2 to 4 s each on 4 vCPUs, summing to 66 s.", "Its runs, timed or not, include those on the perfect crystal, and the semilocal search for the defect's structures."]}}